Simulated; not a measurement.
{"formula": "Na2Mg(SeO4)2·2H2O", "space_group": "P-1", "property": "Seebeck coefficient against doping and temperature", "of": {"carriers": "electrons"}, "method": {"name": "Boltzmann equation at a constant relaxation time, on HSE06's bands with spin–orbit coupling, as our own script fitted them to its levels and r²SCAN's", "program": "The DFT code and BoltzTraP2 26.3.1", "known_error": "In our only tests with gaps over 1 eV in r²SCAN, on three oxides and TiCoSb, whose gaps reach 2.2 eV, it fell short of all 14 measured coefficients, typically by a third."}, "notes": ["BoltzTraP2 interpolated the bands from 271 k-points that symmetry leaves distinct, and misses further points near the edges by about 1 meV.", "Each mass is that of one parabolic band with as many electrons and the same conductivity or Seebeck coefficient.", "The values without an axis are for grains of all orientations side by side. In so low a symmetry the axes are the conductivity's principal ones, which are found anew at each doping and temperature.", "While one sign of carrier conducts, the coefficient depends on how the relaxation time changes with energy, and not on its length. The second set of values has scattering in proportion to the density of states, which in doped crystals missed measurements by more, nearly always falling short, and sometimes had the wrong sign.", "The highest power factor is sought among the dopings of 10¹⁷ to 10²¹ per cm³ that give the coefficient the carriers' own sign, and leave the Fermi level within 0.5 eV of the gap.", "Doping only moves the Fermi level in the static crystal's bands, which is crude at 10²¹ per cm³. Phonon drag and polarons are left out, and whether the crystal can be so doped or so heated isn't calculated.", "The remaining notes are on the crystal's structure and ground state.", "The gap in r²SCAN is typically 20 to 30% too narrow, by our tests."], "caution": "Some of these results are doubtful; see the notes after them.", "values": {"net_doping_per_cm3": [1e+18, 1e+19, 1e+20, 1e+21], "seebeck_coefficient_microvolt_per_K": {"300 K": [-411, -220, -71, null], "600 K": [-501, -305, -129, null], "900 K": [-554, -357, -172, null]}, "seebeck_coefficient_with_scattering_by_density_of_states_microvolt_per_K": {"300 K": [-361, -176, -46, null], "600 K": [-451, -257, -90, null], "900 K": [-502, -306, -126, null]}, "seebeck_coefficient_by_axis_microvolt_per_K": {"best conducting": {"300 K": [-411, -220, -72, null], "600 K": [-501, -305, -129, null], "900 K": [-554, -358, -173, null]}, "second": {"300 K": [-411, -220, -72, null], "600 K": [-501, -305, -129, null], "900 K": [-554, -357, -172, null]}, "third": {"300 K": [-410, -219, -71, null], "600 K": [-500, -304, -128, null], "900 K": [-553, -356, -171, null]}}, "conductivity_over_relaxation_time_1e18_per_ohm_m_s": {"300 K": [0.053, 0.52, 5.0, null], "600 K": [0.051, 0.51, 4.9, null], "900 K": [0.049, 0.49, 4.7, null]}, "conductivity_over_relaxation_time_by_axis_1e18_per_ohm_m_s": {"best conducting": {"300 K": [0.054, 0.54, 5.2, null], "600 K": [0.053, 0.52, 5.1, null], "900 K": [0.051, 0.51, 4.9, null]}, "second": {"300 K": [0.053, 0.53, 5.1, null], "600 K": [0.051, 0.51, 5.0, null], "900 K": [0.05, 0.49, 4.8, null]}, "third": {"300 K": [0.051, 0.5, 4.8, null], "600 K": [0.049, 0.49, 4.7, null], "900 K": [0.047, 0.47, 4.5, null]}}, "fermi_level_above_the_conduction_band_bottom_eV": {"300 K": [-0.06, 0.01, 0.14, null], "600 K": [-0.17, -0.05, 0.13, null], "900 K": [-0.31, -0.12, 0.1, null]}, "conductivity_mass_in_electron_masses": {"300 K": [0.54, 0.54, 0.56, null], "600 K": [0.55, 0.55, 0.57, null], "900 K": [0.57, 0.58, 0.59, null]}, "seebeck_mass_in_electron_masses": {"300 K": [0.53, 0.53, 0.53, null], "600 K": [0.53, 0.53, 0.53, null], "900 K": [0.53, 0.53, 0.54, null]}, "highest_power_factor_over_relaxation_time_1e10_W_per_m_K2_s": {"300 K": 3.0, "600 K": 8.2, "900 K": 14}, "doping_at_that_power_factor_per_cm3": {"300 K": 3e+19, "600 K": 9e+19, "900 K": 2e+20}, "seebeck_coefficient_at_that_power_factor_microvolt_per_K": {"300 K": -130, "600 K": -136, "900 K": -138}, "gap_of_these_bands_eV": 5.91}, "structure": {"cell": {"a": 5.533, "b": 5.918, "c": 7.191, "alpha": 108.45, "beta": 98.67, "gamma": 107.39}, "sites": [["Na", "2i", 0.3405, 0.7171, 0.2521], ["Mg", "1a", 0, 0, 0], ["H", "2i", 0.079, 0.1545, 0.7002], ["H", "2i", 0.1419, 0.1202, 0.3901], ["Se", "2i", 0.3331, 0.6662, 0.7594], ["O", "2i", 0.068, 0.9588, 0.2703], ["O", "2i", 0.0912, 0.6678, 0.8705], ["O", "2i", 0.2846, 0.3643, 0.6274], ["O", "2i", 0.3501, 0.8319, 0.6163], ["O", "2i", 0.3919, 0.2301, 0.058]], "relaxed_in": "r²SCAN", "starting_structure": "a calculated one from the Open Quantum Materials Database"}, "ground_state": {"method": "r²SCAN", "program": "dft", "energy_above_hull_meV_per_atom": 0, "magnetic_order": "none"}, "notes_on_the_results": {"notes": ["The bands are r²SCAN's, corrected by a fit to HSE06's own levels at 40 k-points. Near the edges the fit misses a point that is left out of it by about 3 meV, on average.", "The bands have a gap of 5.91 eV, against a gap of 4.60 eV in r²SCAN with spin–orbit coupling.", "Within 0.3 eV of their bottom, the conduction bands have minima at Γ (one valley).", "A null Seebeck coefficient at one doping is where the Fermi level would lie over 0.5 eV beyond the gap, which wasn't calculated."]}, "run_times": {"this_property": ["r²SCAN+SOC single point with band energies, 7 runs (19 atoms, 48 k-points): from 12 s (bands at 30 k-points) to 39 s (bands at 106 k-points) on 16 vCPUs (AMD EPYC), summing to 2.4 min.", "Gaussian-process model of a hybrid's correction to the bands, 3 runs: 2 to 3 s each on 4 vCPUs (AMD EPYC), summing to 7 s.", "HSE06+SOC single point with band energies, 2 runs (19 atoms, 18 k-points, light settings): 64 s (bands at 12 k-points) and 1.7 min (bands at 18 k-points) on 16 vCPUs (AMD EPYC).", "BoltzTraP2, band interpolation and Boltzmann transport (19 atoms, 11 bands, 271 irreducible k-points): 8 s on 4 vCPUs (AMD EPYC).", "BoltzTraP2, band interpolation and search for valleys (19 atoms, 11 bands, 271 irreducible k-points): 5 s on 4 vCPUs (AMD EPYC).", "Together these used 83 vCPU-minutes."]}}